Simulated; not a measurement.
{"formula": "FeSi4As4", "space_group": "P1", "property": "band gap", "method": {"name": "HSE06, without phonons or spin–orbit coupling, but for the values that name the coupling", "program": "dft", "known_error": "In our tests on eight compounds of Cr, Fe, Co or Ni without moments, HSE06's gap was always wider than the measured one, by 0.5 to 2.3 eV, about as much as it lay above plain r²SCAN's."}, "notes": ["If this gap lies between the filled and the empty d levels of Fe, HSE06 may overstate it, since in pyrite it sets such levels over 1 eV farther apart than GW does (Zhang and Jiang, 2021, Front. Chem. 9, 747972).", "Coordinates of k are in the reciprocal axes of the conventional cell.", "The remaining notes are on the crystal's structure and ground state.", "r²SCAN puts the magnetic metals Cr, Fe and Co too low in energy beside many of their compounds, so one that has been made can seem unstable, most of all where that element is among its competing phases."], "structure": {"cell": {"a": 5.073, "b": 5.781, "c": 6.3, "alpha": 85.16, "beta": 68.42, "gamma": 70.17}, "sites": [["Fe", "1a", 0, 0, 0], ["Si", "1a", 0.2402, 0.3536, 0.4351], ["Si", "1a", 0.3345, 0.6206, 0.8926], ["Si", "1a", 0.6936, 0.7943, 0.2132], ["Si", "1a", 0.8551, 0.98, 0.7082], ["As", "1a", 0.1617, 0.0223, 0.3142], ["As", "1a", 0.3335, 0.2321, 0.7744], ["As", "1a", 0.6372, 0.4163, 0.1194], ["As", "1a", 0.7621, 0.6573, 0.5694]], "relaxed_in": "r²SCAN", "starting_structure": "a calculated one from the Alexandria database"}, "values": {"band_gap_eV": 1.74, "gap_type": "indirect", "valence_top_at": "zone-boundary point k = (0.5, 0, 0.5)", "conduction_bottom_at": "zone-boundary point k = (0, 0, 0.5)", "least_direct_gap_eV": 1.87, "least_direct_gap_at": "zone-boundary point k = (0, 0, 0.5)", "band_gap_with_spin_orbit_eV": 1.72}, "ground_state": {"method": "r²SCAN", "program": "dft", "energy_above_hull_meV_per_atom": 82, "band_gap_eV": 1.19, "magnetic_order": "none"}, "notes_on_the_results": {"notes": ["The gap with spin–orbit coupling is HSE06's, less the 0.02 eV that the coupling takes from the gap in r²SCAN on this structure."]}, "run_times": {"this_property": ["HSE06 single point with band energies (9 atoms, 120 k-points, bands at 10 k-points): 35 s on 16 vCPUs (AMD EPYC).", "r²SCAN+SOC single point with band energies (9 atoms, 75 k-points, with a search for the band edges over many further k-points): 31 s on 16 vCPUs (AMD EPYC).", "Together these used 18 vCPU-minutes.", "Of these, the runs added for a study of the band edges with spin–orbit coupling (methods run: r²SCAN+SOC) used 8.3 vCPU-minutes.", "A calculation may also rest on runs that weren't added for it."]}}